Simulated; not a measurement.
{"formula": "UPb3", "space_group": "Pm-3m", "property": "optical response and colour of a metal", "method": {"name": "r²SCAN", "program": "dft", "known_error": "In our tests on 21 metals, its reflectance near 633 nm missed the measured one by 4 percentage points in the median, but by 19 to 28 in copper, TiN and AuAl₂, and in an earlier test by 38 in VN."}, "notes": ["The spectrum is that of independent particles, without local fields or spin–orbit coupling. The free electrons' damping isn't calculated, but taken as 0.1 eV. The transitions between bands are smeared by 0.1 eV, and their lifetimes, which would smooth peaks and dips, are left out.", "A reflectance is a flat surface's at normal incidence, and the colour is that of its mirror reflection in daylight. They and ε are means over polarisations. The film is free-standing and has that mean ε, and the sunlight is AM1.5G. The sphere is far smaller than the wavelength, and a value for a range is a mean over photon energy.", "These are the figures of the magnetic order that is given, and can change much with that order. The plasma energy and colour can be far off if the moments are false. Correlation, which makes the electrons of a narrow f band heavier, is left out, so the real plasma energies are probably lower. Its magnetic order, with its orbitals, has less symmetry than the structure, and so adds to any difference between polarisations. Domains, or warmth, would average that part out. r²SCAN misplaces the f levels of uranium, so the transitions from or to them are unreliable.", "The lowest plasmon is taken as the first energy at which ε₁ rises through zero with an ε₂ under 2, or under 5 if that zero is sharp. The strongest peak of energy loss can lie far higher. Over 8 eV ε₁ often grazes zero, so the plasmon can be many eV wide, and another zero could have counted. Its energy hasn't been tested against measurement.", "The remaining notes are on the crystal's structure and ground state.", "A partly filled 5f shell has several states in r²SCAN, and a calculation can end in one that is up to 0.1 eV per atom above the lowest, with another gap and another ranking of the magnetic orders. In our tests, r²SCAN's volumes for metals with moments on uranium ran from 4% too small to 7% too large.", "DFT can miss strong correlation in the 5f bands of uranium, so the real states at the Fermi level may be quite different.", "r²SCAN can give a metal moments that are too large, or that the real one lacks, and can choose the wrong order."], "caution": "The crystal's structure or ground state is in some doubt; see the notes after the results.", "values": {"unscreened_plasma_energy_of_free_electrons_eV": 5.38, "lowest_plasmon_eV": 12.95, "interband_onset_eV": null, "reflectance_percent": {"450 nm": 62, "550 nm": 68, "633 nm": 72, "650 nm": 71}, "permittivity_at_633_nm": {"ε1": -17, "ε2": 24}, "interband_ε2": {"0.5 eV": 114, "0.75 eV": 65, "1 eV": 52, "1.25 eV": 36, "1.5 eV": 33, "2 eV": 23, "3 eV": 14, "5 eV": 8.8}, "plasmonic_quality_−ε1/ε2_at_633_nm": 0.68, "colour_CIELAB": {"L*": 86, "a*": 2, "b*": 5, "C*": 6}, "sunlight_absorbed_by_an_opaque_piece_percent": 28, "daylight_through_a_10_nm_film_percent": 21, "width_of_hyperbolic_range_eV": null, "absorption_of_a_small_sphere_in_water_um2_per_um3": {"400 to 700 nm": 14, "700 to 1350 nm": 3.2}, "mean_interband_ε2_from_800_to_2500_nm": 54}, "structure": {"cell": {"a": 4.859}, "sites": [["U", "1a", 0, 0, 0], ["Pb", "3c", 0, 0.5, 0.5]], "relaxed_in": "r²SCAN", "starting_structure": "a measured one from the Crystallography Open Database"}, "ground_state": {"method": "r²SCAN", "program": "dft", "energy_above_hull_meV_per_atom": 0, "magnetic_order": "antiferromagnetic", "kind_of_order_is_decided_in_this_method": false}, "notes_on_the_results": {"notes": ["With the transitions between bands, the lowest plasmon lies at 12.95 eV, where the mean ε₁ rises through zero and ε₂, with the free electrons' part, is 0.55.", "The mean ε₂ of the transitions between bands is already over 1 at 0.3 eV, the lowest energy that is looked at, so no onset is given. A clear window, in which it stays under 1 just above the plasmon, is looked for only where the plasmon lies under 5 eV.", "At 633 nm, depending on the polarisation, the reflectance runs from 71 to 74%, a contrast of 3 points.", "The absorption of a small sphere of it in water has no strong, clear peak between 0.5 and 5 eV, but rises to 60 μm² per μm³ by 5 eV. The sphere's plasmon needs ε₁ near −3.5 and a small ε₂.", "The order of its spins splits polarisations that the structure makes alike, so its contrast between polarisations and any hyperbolic range may owe something to that order, and aren't given as values.", "The remaining notes are on the crystal's structure and ground state.", "The ground state's moments on uranium are the spins alone, without the orbital moments that spin–orbit coupling brings. The real moments on uranium, and their order, may be quite different, and in many such metals they vanish.", "Relaxing the crystal in its magnetic order failed or led to another order, so its structure is not its own minimum.", "Its orders lie further apart than couplings of spins could put them, mostly by their fillings of the 5f orbitals, so the order is in doubt."]}, "run_times": {"this_property": ["r²SCAN single point with independent-particle optics (8 atoms, 350 k-points, 87 empty bands, spin-polarised): 74 min on 4 vCPUs (AMD EPYC)."]}}